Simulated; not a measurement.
{"formula": "Sr2Zn3Al", "space_group": "Fmmm", "property": "Bader charges", "method": {"name": "r²SCAN, with Bader's analysis of the density", "program": "our DFT code", "known_error": "In our tests on over 100 crystals, our DFT code's and VASP's mean charges of an element differed by 0.01 e in the median, and by about 0.3 e at most, in perchlorates, where our DFT code's match a calculation with all the electrons."}, "notes": ["Sites are numbered by element in the order of the structure's list, and are given only where an element's atoms differ by 0.05 e or more.", "A Bader charge is not an oxidation state: in a salt it's usually smaller, and in an alloy it also counts how the atoms share the space.", "Our own script averages the atoms' charges, and gives any maximum of the density on a bond between two like atoms of a non-metal or metalloid to those atoms.", "Electrons between the atoms, as in an electride, count as an atom's unless the density has a maximum there."], "caution": "The crystal's structure or ground state is in some doubt; see the notes after the results.", "values": {"mean_charges_e": {"Sr": 1.35, "Zn": -0.83, "Al": -0.2}, "charges_of_unlike_sites_e": {"Zn1": -0.77, "Zn2": -0.86}, "mean_basin_volumes_Å3": {"Sr": 20.8, "Zn": 28.4, "Al": 27.4}}, "structure": {"cell": {"a": 8.691, "b": 9.057, "c": 15.658}, "sites": [["Sr", "8f", 0.25, 0.25, 0.25], ["Sr", "8g", 0.2391, 0, 0], ["Zn", "8i", 0, 0, 0.1676], ["Zn", "16m", 0, 0.2526, 0.0828], ["Al", "8i", 0, 0, 0.3355]], "relaxed_in": "r²SCAN", "starting_structure": "a guess, made by putting other elements into a known structure and scaling its cell"}, "ground_state": {"method": "r²SCAN", "program": "our DFT code", "energy_above_hull_meV_per_atom": 26, "magnetic_order": "none"}, "notes_on_the_results": {"notes": ["The remaining notes are on the crystal's structure and ground state.", "The crystal's relaxation moved far from the starting structure.", "Another structure of this formula, one from Alexandria in space group Cm, lies 18 meV per atom below the crystal."]}, "run_times": {"this_property": ["Our DFT code, r²SCAN single point with Bader charges (12 atoms, 288 k-points): 9 s on 16 vCPUs (AMD EPYC)."]}}